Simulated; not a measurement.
{"formula": "YTl", "space_group": "Pm-3m", "property": "optical response and colour of a metal", "method": {"name": "r²SCAN", "program": "dft", "known_error": "In our tests on 21 metals, its reflectance near 633 nm missed the measured one by 4 percentage points in the median, but by 19 to 28 in copper, TiN and AuAl₂, and in an earlier test by 38 in VN."}, "notes": ["The spectrum is that of independent particles, without local fields or spin–orbit coupling. The free electrons' damping isn't calculated, but taken as 0.1 eV. The transitions between bands are smeared by 0.1 eV, and their lifetimes, which would smooth peaks and dips, are left out.", "A reflectance is a flat surface's at normal incidence, and the colour is that of its mirror reflection in daylight. They and ε are means over polarisations. The film is free-standing and has that mean ε, and the sunlight is AM1.5G. The sphere is far smaller than the wavelength, and a value for a range is a mean over photon energy. The dip is the lowest clear local minimum from 390 to 750 nm, and its place is only rough.", "The lowest plasmon is taken as the first energy at which ε₁ rises through zero with an ε₂ under 2, or under 5 if that zero is sharp. The strongest peak of energy loss can lie far higher. Over 8 eV ε₁ often grazes zero, so the plasmon can be many eV wide, and another zero could have counted. Its energy hasn't been tested against measurement.", "The remaining notes are on the crystal's structure and ground state.", "A real form can lie above another if it is made at high pressure or temperature. DFT can also misrank two forms, as r²SCAN puts rutile above anatase, and hcp Co above bcc."], "structure": {"cell": {"a": 3.782}, "sites": [["Y", "1a", 0, 0, 0], ["Tl", "1b", 0.5, 0.5, 0.5]], "relaxed_in": "r²SCAN", "starting_structure": "a measured one from the Crystallography Open Database"}, "values": {"unscreened_plasma_energy_of_free_electrons_eV": 4.3, "lowest_plasmon_eV": 10.91, "interband_onset_eV": null, "reflectance_percent": {"450 nm": 60, "550 nm": 64, "633 nm": 62, "650 nm": 61}, "permittivity_at_633_nm": {"ε1": -5.1, "ε2": 26}, "dip_in_reflectance": {"wavelength_nm": 740, "reflectance_percent": 59}, "interband_ε2": {"0.5 eV": 16, "0.75 eV": 36, "1 eV": 51, "1.25 eV": 38, "1.5 eV": 28, "2 eV": 26, "3 eV": 10, "5 eV": 9.4}, "plasmonic_quality_−ε1/ε2_at_633_nm": 0.19, "colour_CIELAB": {"L*": 84, "a*": -2, "b*": 2, "C*": 3}, "sunlight_absorbed_by_an_opaque_piece_percent": 38, "daylight_through_a_10_nm_film_percent": 19, "absorption_of_a_small_sphere_in_water_um2_per_um3": {"400 to 700 nm": 16, "700 to 1350 nm": 4.3}, "mean_interband_ε2_from_800_to_2500_nm": 36}, "ground_state": {"method": "r²SCAN", "program": "dft", "energy_above_hull_meV_per_atom": 30, "magnetic_order": "none"}, "notes_on_the_results": {"notes": ["The mean ε₁ first rises through zero at 0.57 eV, but with an ε₂ of 33 that is too damped to count as a plasmon. The lowest zero that is sharp, or has little loss, is the plasmon at 10.91 eV.", "Up to 8 eV, the mean ε₂ of the transitions between bands has local peaks of 51 at 1.0 eV and 10 at 5.4 eV. It is already over 1 at 0.3 eV, the lowest energy that is looked at, so no onset is given. A clear window, in which it stays under 1 just above the plasmon, is looked for only where the plasmon lies under 5 eV.", "Between 0.5 and 5 eV, a small sphere of it in water absorbs with its most prominent peak at 4.36 eV, where its cross-section for each volume is 74 μm² per μm³ and ε is −1.1 + 5.3i. The sphere's plasmon needs ε₁ near −3.5 and a small ε₂.", "The remaining notes are on the crystal's structure and ground state.", "The crystal lies 30 meV per atom above another structure of this formula, one built by analogy with a form of YAl, in space group Cmcm."]}, "run_times": {"this_property": ["r²SCAN single point with independent-particle optics (2 atoms, 1,024 k-points, 21 empty bands): 17 s on 4 vCPUs (AMD EPYC)."]}}